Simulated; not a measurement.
{"formula": "TbVO3", "space_group": "Pnma", "property": "surface energy and band edges", "of": {"face": "(0 1 0)", "terminations": ["O, with V at 0.42 Å beneath it as cut", "TbO, with O at 1.47 Å beneath it as cut"]}, "method": {"name": "r²SCAN+U (U = 1 eV on V) on a slab", "program": "our DFT code"}, "notes": ["The cut breaks 19.9 Tb–O (2.29 to 2.66 Å) and 6.6 V–O (1.99 Å) bonds per nm², for the two new faces together.", "The slab's two sides differ, so its energy and stress are their means, and any pair of numbers is in the order of the terminations.", "With a U, the d or f electrons at a face may have several states, and no other was sought.", "The slab is bare and stoichiometric. A learned potential (PET-OMat) chose its cut.", "The remaining notes are on the crystal's structure and ground state.", "Tb is calculated as trivalent, with its 4f electrons held in the core, so their moment and levels are left out. Its PAW file is pslibrary's, regenerated with an added f projector that was set by agreement with VASP.", "Tb's filled 4f level can really lie above the anions' bands, and narrow the gap greatly.", "In our tests on oxides, the gap in r²SCAN with a U missed measured ones by 0.5 eV on average, and was about as often too wide as too narrow.", "r²SCAN+U can choose the wrong magnetic order, or give one to a crystal that really has none."], "caution": "Some of these results are doubtful; see the notes after them.", "structure": {"cell": {"a": 5.693, "b": 7.547, "c": 5.284}, "sites": [["Tb", "4c", 0.0708, 0.25, 0.4807], ["V", "4a", 0, 0, 0], ["O", "4c", 0.4587, 0.25, 0.6113], ["O", "8d", 0.1901, 0.5554, 0.6962]], "relaxed_in": "r²SCAN+U (U = 1 eV on V)", "starting_structure": "a calculated one from the Materials Project", "slab": {"atoms": 60, "thickness_A": 22.6, "surface_cell": {"a": 5.28, "b": 5.69, "gamma": 90.0}}}, "values": {"mean_surface_energy_J_per_m2": null, "ionisation_energy_eV": null, "electron_affinity_eV": null}, "ground_state": {"method": "r²SCAN+U", "program": "our DFT code", "energy_above_hull_meV_per_atom": 0, "magnetic_order_without_4f_moments": "ferromagnetic", "kind_of_order_is_decided_in_this_method": false}, "notes_on_the_results": {"notes": ["Those differ slightly, which adds to the error of any difference between the runs, and can by itself fail a check.", "As cut, the slab has an electric field inside, from a polar cut or from charge that passes between its sides, and it wasn't relaxed. Another termination of this face needn't have one. Such a field tilts a slab's levels, and makes its energy depend on its thickness. So its figures are unreliable, and none is given as a value.", "The remaining notes are on the crystal's structure and ground state.", "The magnetic order is undecided, since the lowest states are too close to rank with confidence.", "The gap depends on the order: in r²SCAN+U and on the same k-points, another state, with opposed spins and no net moment, has a gap that is 0.17 eV wider."], "on_the_method": {"known_error": "None applies, since it gives no value."}}, "run_times": {"this_property": ["The learned potential PET-OMat, first guess at the structure, which DFT may not use (20 atoms): 9 s on 4 vCPUs (AMD EPYC).", "The learned potential PET-OMat, screening and relaxations of candidate slabs, 4 runs: from 1.8 min (at most 96 atoms, 1 face) to 7.3 min (at most 200 atoms, 2 faces) on 16 vCPUs (AMD EPYC), summing to 16 min.", "Our DFT code, r²SCAN+U relaxation in a fixed cell, 7 runs (spin-polarised): from 61 s (20 atoms, 144 k-points, 5 steps) to 16 min (80 atoms, 12 k-points, cell with vacuum, 7 steps) on 16 vCPUs (AMD EPYC), summing to 41 min.", "Our DFT code, r²SCAN+U single point, 11 runs (spin-polarised): from 14 s (20 atoms, 150 k-points) to 35 min (60 atoms, 110 k-points, cell with vacuum) on 16 vCPUs (AMD EPYC), summing to 46 min.", "Our DFT code, r²SCAN+U single point with band energies (60 atoms, 24 k-points, bands at 29 k-points, spin-polarised, cell with vacuum): 3.6 min on 16 vCPUs (AMD EPYC).", "Our DFT code, r²SCAN+U single point with band energies, 2 runs (20 atoms, bands at 1 k-point, spin-polarised): 15 s (36 k-points) and 34 s (96 k-points) on 4 vCPUs (AMD EPYC).", "Our DFT code, HSE06 single point with band energies (20 atoms, 36 k-points, bands at 4 k-points, spin-polarised): 7.5 min on 16 vCPUs (AMD EPYC).", "Our DFT code, HSE06 single point (40 atoms, 12 k-points, spin-polarised, cell with vacuum): 3.7 h on 16 vCPUs (AMD EPYC).", "Our DFT code, r²SCAN+U single point, with its SCF unconverged (60 atoms, 30 k-points, spin-polarised, cell with vacuum): 55 min on 16 vCPUs (AMD EPYC).", "Our DFT code, r²SCAN+U single point (60 atoms, 30 k-points, spin-polarised, cell with vacuum): 74 min on 32 vCPUs (Intel Xeon).", "Together these used 143 vCPU-hours.", "These runs were for 4 cuts of its faces together."]}}